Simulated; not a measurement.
{"material": "amorphous Co₅₃Fe₂₇B₁₂Si₈", "nominal_atomic_percent": {"B": 12.0, "Co": 53.0, "Fe": 27.0, "Si": 8.0}, "how_its_cells_were_made": "The learned potential PET-OMat-S 1.0 cooled 4 melts of about 100 atoms (starting temperature 2600 to 2900 K) at 71 to 80 K/ps, with its pressure corrected to DFT's, to 45% of their starting temperature, and then to 300 K in a few ps. VASP, in r²SCAN at one k-point, with collinear spin from a ferromagnetic start, then relaxed each glass's atoms and volume at 0 K. So fast a quench leaves more disorder than a real glass has, and the composition may really crystallise or unmix.", "cell": "Number 4 of 4. One cell's values scatter about the glass's.", "atoms_in_the_cell": {"B": 12, "Co": 54, "Fe": 27, "Si": 8}, "structure": {"method": "A learned potential's quench, relaxed in r²SCAN by VASP.", "cubic_cell_side_angstrom": 10.22, "positions_angstrom": {"B": [[9.36, 1.88, 0.16], [7.63, 4.7, 0.38], [2.55, 8.95, 3.99], [2.57, 4.9, 4.63], [3.18, 5.06, 2.98], [8.16, 0.15, 8.09], [7.74, 9.0, 1.72], [4.3, 4.59, 10.0], [3.9, 2.82, 0.03], [0.96, 4.31, 0.53], [4.11, 1.48, 4.11], [4.31, 10.17, 1.19]], "Co": [[0.95, 1.06, 7.42], [0.79, 6.95, 2.14], [9.88, 0.14, 9.37], [6.37, 7.33, 3.63], [5.89, 6.76, 6.07], [9.81, 1.81, 5.59], [7.48, 5.84, 7.38], [8.95, 0.48, 1.66], [4.68, 6.62, 2.25], [5.95, 5.67, 0.04], [8.93, 3.68, 3.75], [10.2, 2.94, 1.65], [2.37, 1.88, 5.69], [1.13, 4.61, 2.88], [2.85, 0.88, 0.01], [4.56, 4.26, 1.81], [6.44, 1.7, 7.46], [0.9, 2.39, 9.61], [2.39, 3.05, 1.34], [0.88, 9.21, 2.69], [2.69, 0.62, 2.87], [5.18, 1.11, 9.8], [4.73, 3.17, 8.41], [6.03, 3.23, 0.36], [7.56, 1.4, 9.7], [7.42, 5.35, 4.78], [7.83, 8.34, 7.58], [2.12, 8.11, 6.1], [3.12, 3.16, 3.72], [0.58, 6.2, 10.16], [1.69, 8.49, 0.1], [8.86, 7.67, 3.0], [4.24, 8.14, 7.38], [1.3, 10.15, 5.09], [5.97, 1.06, 4.72], [2.57, 5.72, 1.2], [5.86, 4.2, 6.4], [9.72, 5.79, 4.26], [9.0, 2.05, 7.87], [4.02, 0.61, 7.69], [7.51, 2.82, 5.65], [4.0, 9.1, 9.61], [0.91, 3.65, 4.93], [9.56, 6.88, 6.68], [9.3, 3.97, 9.69], [0.83, 3.41, 7.32], [7.19, 3.82, 8.51], [1.29, 5.72, 6.03], [2.34, 6.76, 3.81], [7.47, 7.01, 1.21], [0.63, 1.68, 3.45], [3.91, 6.83, 9.95], [2.45, 4.46, 9.25], [3.67, 10.05, 5.44]], "Fe": [[5.88, 9.13, 5.85], [7.17, 9.53, 3.57], [7.93, 2.9, 1.55], [7.77, 9.12, 9.87], [6.5, 0.65, 1.62], [4.82, 5.23, 4.34], [7.87, 0.33, 5.98], [9.64, 8.35, 0.86], [3.16, 4.08, 6.49], [0.0, 7.99, 8.66], [4.47, 1.9, 1.97], [9.41, 9.91, 4.19], [9.86, 9.46, 6.74], [6.85, 5.09, 2.43], [4.74, 5.56, 8.06], [6.06, 3.19, 3.66], [6.08, 9.78, 8.32], [8.44, 6.39, 9.42], [5.68, 8.57, 1.02], [9.12, 4.36, 6.35], [8.09, 7.91, 5.26], [4.27, 7.85, 4.55], [2.26, 6.8, 8.24], [4.8, 9.73, 3.26], [9.29, 5.31, 1.64], [2.06, 9.44, 8.08], [3.17, 8.42, 1.9]], "Si": [[0.37, 7.88, 4.69], [3.52, 6.3, 6.11], [4.62, 2.27, 6.08], [2.67, 2.34, 8.25], [0.23, 5.39, 8.15], [0.95, 0.77, 1.16], [6.09, 7.48, 8.89], [8.07, 1.56, 3.62]]}}, "density": {"method": "The volume that VASP's r²SCAN gave after the learned potential's quench.", "known_error": "Against 31 measured amorphous metals it was 3% high on average, and its root-mean-square error in a change was 9%.", "g_per_cm3": 7.85}}